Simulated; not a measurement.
{"material": "amorphous SiO₂/largely crystalline HfO₂ with an oxide layer of 50% Ga and 50% Sr", "family": "dipole layers between amorphous silica and largely crystalline hafnia", "design": {"dopant": "Sr", "codopant": "Ga", "share": 50}, "added_cations_1e14_per_cm2": {"Ga": 3.63, "Sr": 3.63}, "method": "Learned potentials made this structure. NEP89 quenched the two films, and PET-MAD relaxed them, and then, with every mass set to 25 u, melted the middle of the stack at 5000 K, held it at 3200 K for 4.5 ps, cooled it to 1400 K in 9 ps and then to 100 K, and relaxed it. r²SCAN at 500 eV (PAW, Γ point, dipole correction) then relaxed it for up to 12 steps, towards 0.12 eV/Å. Atoms tagged 0 stayed where the potentials put them, and those tagged 2 moved as one body. The undoped stacks' and crystalline oxides' values were calculated beforehand in the DFT code, with the same PAW files. A threshold shift is the vacuum step of a blank, which is the same stack with a layer of HfO₂, less this stack's.", "check_against_measurements": "This method missed its check: for six elements, differences between mean shifts were 0.32 V off, where 0.25 was allowed and predicting no change gives 0.44. That supports a large change's direction, and not its size. The other quantities are unchecked. No measured shift was compared for Ga. Measured with Sr alone, in other stacks: the most negative of five caps of unknown dose (Kirsch et al., Applied Physics Letters, 2008), whose shifts were 0.25 to 0.6 V in size (Sivasubramani et al., VLSI Symposium 2007).", "limits": "There is no silicon channel, gate metal or fixed charge, and the layer was put at the interface by hand. The potentials have no explicit long-range electrostatics. PET-MAD's energies favour large dipoles more than r²SCAN's do, so it probably exaggerates differences between layers. The slab's free faces can set its gap. The melt's height is fixed by an assumed volume for each oxide, which the added thickness mostly repeats.", "note": "This is one small glass. Its step scatters from glass to glass by 0.6 to 1.2 V, depending on the layer, so only the mean of many is a prediction. A state's shares are as the DFT code divides it among the atoms, and another division would give other shares.", "zero_of_the_shifts": "The blank only adds HfO₂ to HfO₂, which should shift nothing, yet its vacuum step lies 0.26 ± 0.05 V from that of the stack with no layer, for an unknown cause. So the zero of these shifts is unsure by about that much, and those from the blank were mostly more negative than the measured ones.", "threshold_shift_of_all_cells_V": {"mean": -0.615, "standard_error": 0.08, "cells": 128, "mean_from_the_stack_with_no_layer": -0.35}, "r2SCAN": {"vacuum_step_hafnia_less_silica_eV": -0.943, "slab_gap_eV": 3.553, "highest_filled_state_shares": {"Si": 0.05, "O": 0.93, "Hf": 0.0, "Sr": 0.01, "Ga": 0.0}, "lowest_empty_state_shares": {"Si": 0.05, "O": 0.6, "Hf": 0.15, "Sr": 0.07, "Ga": 0.13}, "threshold_shift_V": -0.298, "largest_force_left_eV_per_angstrom": 0.043, "dopants": {"Ga": {"effective_coordination_number": 3.93, "oxygen_bond_angstrom": 1.852, "share_of_its_oxygens_on_Si": 0.43, "share_of_its_oxygens_on_Hf": 0.43}, "Sr": {"effective_coordination_number": 5.41, "oxygen_bond_angstrom": 2.517, "share_of_its_oxygens_on_Si": 0.53, "share_of_its_oxygens_on_Hf": 0.37}}, "Si_O_Si_bridges": 44, "oxygens_on_one_Si": 8, "O_O_bonds": 0}, "structure_from_the_learned_potentials": {"cell_angstrom": [10.5, 10.5, 29.0], "elements": "Si Si O O O O Si Si O Si Si Si O O Si O O O O O Si Si Si O Si Si O O Si Si O Si O O O O O Si Si O O O O O O O O O O O Si O Si O O O Si O O O Si O O O O O O O O Si Si O O O O O Hf Hf Hf O O O Hf O O O O O Hf O Hf O Hf O O O O Hf O O Hf O Hf Hf Hf O O Hf Hf O Hf O O O O O Hf O O O O O Hf Hf Hf O Hf O Hf O O O O O O Hf O O O O O Hf O Hf O O O Sr O O O O O Sr Sr Ga O Ga Ga O Ga Sr", "tags": "111011101000100000101010100111110001000011100110010010100101111001100101112111111212122221212121122212221112112222121112212121122211112222221121111111111111111111", "positions_angstrom": [[2.174, 9.852, 12.818], [7.99, 1.125, 9.317], [1.999, 5.764, 9.678], [2.651, 1.291, 7.292], [1.013, 8.851, 13.237], [6.754, 9.89, 11.924], [4.248, 7.833, 12.2], [8.625, 1.405, 6.183], [5.816, 7.6, 12.467], [2.862, 2.906, 7.223], [1.826, 6.92, 8.576], [10.411, 3.842, 6.133], [10.413, 5.156, 12.436], [6.499, 3.457, 7.456], [7.624, 4.631, 7.5], [4.256, 3.054, 6.301], [7.015, 5.874, 6.676], [8.949, 10.359, 5.76], [3.617, 8.986, 13.179], [7.37, 8.236, 5.635], [7.598, 0.768, 12.243], [3.783, 0.12, 7.33], [2.518, 4.267, 10.015], [3.461, 9.398, 6.299], [7.14, 8.315, 11.817], [7.291, 8.768, 8.841], [8.755, 1.414, 7.826], [7.824, 4.477, 13.633], [0.015, 3.673, 11.746], [7.739, 3.854, 10.218], [8.045, 0.454, 13.757], [0.742, 1.641, 14.113], [2.096, 7.242, 5.43], [6.136, 8.044, 7.951], [7.091, 1.838, 5.697], [2.654, 4.285, 13.61], [9.135, 4.276, 7.046], [0.604, 6.722, 5.917], [6.324, 7.329, 6.487], [3.176, 3.6, 8.681], [2.097, 0.843, 13.516], [8.348, 7.681, 12.689], [7.148, 2.46, 9.65], [7.843, 4.937, 9.064], [9.776, 2.42, 5.551], [7.406, 7.995, 10.249], [1.656, 8.359, 9.328], [1.421, 3.504, 6.716], [3.222, 7.095, 7.752], [9.18, 3.536, 10.846], [3.409, 7.758, 6.274], [8.639, 8.682, 7.882], [6.659, 3.795, 12.742], [4.869, 7.239, 5.766], [3.944, 8.145, 10.656], [10.0, 7.893, 5.652], [8.78, 8.806, 6.233], [2.353, 10.121, 11.184], [7.026, 10.352, 9.089], [6.75, 4.521, 11.295], [3.841, 4.761, 12.661], [5.212, 4.23, 13.327], [1.268, 3.511, 10.708], [5.224, 0.85, 7.105], [3.758, 9.966, 8.791], [0.051, 2.465, 12.83], [3.708, 4.315, 11.12], [0.204, 5.249, 5.296], [0.657, 6.54, 7.534], [2.906, 9.212, 9.959], [5.748, 2.313, 6.584], [8.58, 0.832, 10.876], [7.375, 9.575, 16.173], [6.308, 4.298, 18.093], [7.95, 2.506, 23.698], [1.005, 2.507, 20.049], [7.596, 6.016, 18.462], [5.045, 4.235, 19.627], [4.846, 7.73, 19.475], [8.727, 0.695, 18.047], [2.423, 5.624, 16.118], [2.7, 6.011, 23.692], [10.134, 7.79, 19.553], [10.391, 2.509, 23.641], [1.016, 0.76, 18.092], [7.952, 6.005, 23.693], [2.693, 9.51, 23.696], [10.345, 7.762, 21.684], [9.096, 7.758, 23.271], [0.964, 7.834, 17.941], [6.509, 9.506, 22.171], [1.232, 4.204, 18.077], [9.097, 0.755, 23.273], [1.018, 6.056, 19.921], [7.622, 4.253, 21.882], [3.724, 9.462, 19.706], [8.974, 9.47, 19.807], [3.843, 0.757, 23.271], [5.095, 0.756, 21.686], [7.624, 0.754, 21.885], [2.193, 2.391, 18.355], [5.096, 7.755, 21.684], [3.843, 7.759, 23.268], [3.846, 4.258, 23.273], [10.088, 0.718, 19.56], [6.228, 9.453, 19.958], [3.557, 0.775, 18.052], [1.26, 6.011, 22.165], [7.557, 9.492, 18.241], [6.247, 6.046, 20.054], [6.51, 6.005, 22.17], [7.623, 7.757, 21.883], [5.095, 4.256, 21.688], [10.347, 0.757, 21.685], [1.0, 9.482, 19.986], [10.392, 6.01, 23.638], [2.165, 6.175, 18.063], [8.712, 7.695, 18.008], [6.268, 2.47, 20.029], [2.373, 7.761, 21.877], [2.375, 0.76, 21.88], [5.249, 0.526, 15.177], [6.509, 2.503, 22.171], [7.532, 2.433, 18.208], [1.257, 9.511, 22.166], [9.027, 2.569, 19.66], [4.916, 0.724, 19.58], [10.387, 9.511, 23.64], [1.26, 2.509, 22.168], [2.698, 2.51, 23.697], [9.67, 6.362, 14.848], [6.225, 0.754, 18.096], [8.982, 5.986, 19.901], [8.845, 4.419, 17.882], [5.134, 9.506, 23.639], [9.097, 4.254, 23.268], [5.14, 2.506, 23.645], [5.142, 6.01, 23.644], [7.945, 9.506, 23.704], [2.374, 4.259, 21.882], [3.512, 7.781, 17.846], [10.186, 4.275, 19.53], [10.346, 4.255, 21.683], [2.312, 9.507, 18.168], [2.855, 9.813, 16.182], [3.762, 5.772, 19.295], [3.311, 2.713, 16.494], [9.434, 9.039, 14.728], [6.786, 2.194, 12.46], [3.744, 2.693, 19.591], [3.626, 6.408, 12.701], [7.548, 2.333, 16.185], [6.189, 7.662, 17.972], [4.982, 8.607, 15.715], [1.405, 6.588, 13.976], [2.489, 3.932, 15.406], [10.345, 0.657, 14.919], [7.085, 0.758, 15.373], [8.905, 5.984, 13.259], [1.007, 2.897, 15.163], [3.771, 0.93, 16.1], [9.308, 3.872, 15.532]]}, "structure_after_r2SCAN": {"cell_angstrom": [10.5, 10.5, 29.0], "elements": "Si Si O O O O Si Si O Si Si Si O O Si O O O O O Si Si Si O Si Si O O Si Si O Si O O O O O Si Si O O O O O O O O O O O Si O Si O O O Si O O O Si O O O O O O O O Si Si O O O O O Hf Hf Hf O O O Hf O O O O O Hf O Hf O Hf O O O O Hf O O Hf O Hf Hf Hf O O Hf Hf O Hf O O O O O Hf O O O O O Hf Hf Hf O Hf O Hf O O O O O O Hf O O O O O Hf O Hf O O O Sr O O O O O Sr Sr Ga O Ga Ga O Ga Sr", "tags": "111011101000100000101010100111110001000011100110010010100101111001100101112111111212122221212121122212221112112222121112212121122211112222221121111111111111111111", "positions_angstrom": [[2.412, 9.822, 12.805], [8.024, 1.109, 9.307], [1.995, 5.755, 9.67], [2.651, 1.291, 7.292], [1.299, 8.778, 13.244], [6.926, 9.883, 11.936], [4.422, 7.817, 12.142], [8.625, 1.405, 6.183], [5.989, 7.576, 12.409], [2.862, 2.906, 7.223], [1.826, 6.92, 8.576], [10.411, 3.842, 6.133], [10.54, 5.105, 12.455], [6.499, 3.457, 7.456], [7.624, 4.631, 7.5], [4.256, 3.054, 6.301], [7.015, 5.874, 6.676], [8.949, 10.359, 5.76], [3.875, 9.016, 13.093], [7.37, 8.236, 5.635], [7.811, 0.744, 12.215], [3.783, 0.12, 7.33], [2.598, 4.293, 10.017], [3.461, 9.398, 6.299], [7.312, 8.31, 11.8], [7.291, 8.768, 8.841], [8.755, 1.414, 7.826], [7.951, 4.505, 13.676], [0.152, 3.634, 11.754], [7.87, 3.843, 10.218], [8.422, 0.407, 13.65], [1.009, 1.604, 14.102], [2.096, 7.242, 5.43], [6.136, 8.044, 7.951], [7.091, 1.838, 5.697], [2.803, 4.245, 13.481], [9.135, 4.276, 7.046], [0.604, 6.722, 5.917], [6.324, 7.329, 6.487], [3.176, 3.6, 8.681], [2.351, 0.818, 13.486], [8.527, 7.67, 12.652], [7.222, 2.462, 9.673], [7.843, 4.937, 9.064], [9.776, 2.42, 5.551], [7.504, 7.989, 10.226], [1.681, 8.346, 9.35], [1.421, 3.504, 6.716], [3.222, 7.095, 7.752], [9.336, 3.516, 10.8], [3.409, 7.758, 6.274], [8.639, 8.682, 7.882], [6.834, 3.772, 12.765], [4.869, 7.239, 5.766], [4.029, 8.095, 10.607], [10.0, 7.893, 5.652], [8.78, 8.806, 6.233], [2.464, 10.101, 11.174], [7.026, 10.352, 9.089], [6.936, 4.517, 11.334], [4.013, 4.759, 12.584], [5.348, 4.17, 13.284], [1.428, 3.476, 10.759], [5.224, 0.85, 7.105], [3.758, 9.966, 8.791], [0.209, 2.439, 12.864], [3.869, 4.401, 11.023], [0.204, 5.249, 5.296], [0.657, 6.54, 7.534], [2.963, 9.171, 9.955], [5.748, 2.313, 6.584], [8.716, 0.806, 10.8], [7.822, 9.459, 16.066], [6.897, 4.174, 17.933], [8.57, 2.358, 23.535], [1.616, 2.354, 19.884], [8.199, 5.878, 18.299], [5.648, 4.103, 19.471], [5.448, 7.586, 19.327], [9.302, 0.558, 17.908], [2.944, 5.515, 15.983], [3.32, 5.862, 23.529], [10.725, 7.65, 19.395], [11.012, 2.36, 23.478], [1.597, 0.616, 17.932], [8.572, 5.856, 23.53], [3.313, 9.361, 23.533], [10.965, 7.613, 21.521], [9.716, 7.61, 23.108], [1.541, 7.675, 17.781], [7.129, 9.357, 22.008], [1.845, 4.066, 17.936], [9.717, 0.607, 23.11], [1.629, 5.916, 19.768], [8.243, 4.104, 21.718], [4.329, 9.329, 19.549], [9.578, 9.333, 19.667], [4.464, 0.609, 23.108], [5.716, 0.608, 21.523], [8.245, 0.605, 21.722], [2.775, 2.242, 18.182], [5.716, 7.607, 21.521], [4.464, 7.61, 23.105], [4.466, 4.11, 23.11], [10.685, 0.581, 19.402], [6.831, 9.299, 19.807], [4.132, 0.619, 17.865], [1.88, 5.862, 22.002], [8.132, 9.356, 18.122], [6.865, 5.902, 19.894], [7.13, 5.856, 22.007], [8.244, 7.609, 21.72], [5.716, 4.108, 21.525], [10.967, 0.609, 21.522], [1.606, 9.331, 19.822], [11.012, 5.862, 23.475], [2.759, 6.036, 17.935], [9.295, 7.576, 17.865], [6.874, 2.342, 19.872], [2.994, 7.613, 21.714], [2.995, 0.612, 21.716], [5.702, 0.36, 15.02], [7.129, 2.355, 22.008], [8.115, 2.297, 18.096], [1.877, 9.362, 22.003], [9.634, 2.427, 19.528], [5.486, 0.593, 19.417], [11.008, 9.362, 23.477], [1.88, 2.361, 22.005], [3.318, 2.361, 23.534], [9.87, 6.345, 14.827], [6.802, 0.615, 17.969], [9.592, 5.84, 19.73], [9.438, 4.253, 17.736], [5.754, 9.357, 23.476], [9.717, 4.106, 23.105], [5.76, 2.357, 23.482], [5.762, 5.861, 23.481], [8.565, 9.358, 23.541], [2.994, 4.111, 21.718], [4.098, 7.648, 17.704], [10.791, 4.125, 19.368], [10.966, 4.107, 21.52], [2.882, 9.353, 18.033], [3.326, 9.636, 16.018], [4.373, 5.634, 19.142], [3.76, 2.547, 16.258], [9.787, 8.996, 14.65], [7.012, 2.173, 12.492], [4.358, 2.551, 19.384], [3.823, 6.403, 12.698], [7.987, 2.217, 16.082], [6.766, 7.509, 17.815], [5.486, 8.422, 15.608], [1.642, 6.513, 14.031], [2.877, 3.818, 15.281], [10.632, 0.63, 14.936], [7.502, 0.651, 15.3], [9.062, 5.985, 13.256], [1.346, 2.845, 15.135], [4.201, 0.759, 15.896], [9.631, 3.776, 15.344]]}, "run_times": ["melt and quench of 2 cells with the learned potential PET-MAD, 64 runs (162 atoms): 2,303 to 5,479 s each on 4 vCPUs (AMD EPYC, Intel Xeon).", "r²SCAN relaxation, 128 runs (162 atoms): 106 to 926 s each on 16 vCPUs (AMD EPYC, Intel Xeon).", "HSE06 single point, 4 runs (162 atoms): 407 to 569 s each on 16 vCPUs (AMD EPYC)."]}